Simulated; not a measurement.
{"conductor": "Al (fcc)", "space_group": "Fm-3m (225)", "shape": "a free-standing (111) film", "atoms_in_the_bare_cut's_repeat": "Al3", "cover_on_the_upper_face": "H", "nominal_thickness_nm_at_r²SCAN's_lattice": 0.69, "series": ["The (111) films of Al (fcc), with H on the upper face", "Covers on the 0.69 nm (111) film of Al (fcc)"], "about": "The ballistic conductance counts the channels that are open along the current, with the atoms at rest. It's the most that this perfect periodic structure could pass, with ideal contacts, and isn't a resistivity: a real line conducts far less once it's longer than a mean free path, and roughness can scatter its surface's states most.", "method": "Plane-wave PAW DFT in VASP, in r²SCAN, PBEsol and RPBE, at 450 eV, with the datasets H and Al, about 13 Å of vacuum and no dipole correction. The structure is r²SCAN's, and in PBEsol and RPBE it's scaled evenly to that method's own bulk volume, without being relaxed again. The self-consistent run, which gives the work function, has a Gaussian smearing of 0.06 eV, and k-points that span 96 Å or more. In its fixed potential we took the bands and their slopes at 1144 k-points in r²SCAN, on a mesh that is 3 times as fine near the Fermi level. Our own script then continued each level linearly across its cell of that mesh, found the chemical potential at 300 K, and averaged the number of open channels over the electrons' energies. The bulk's values are calculated likewise, along the same direction. The nominal thickness is that of a layer that holds the conductor's atoms at the bulk's mean volume for an atom. The adsorption energy is over the bare film and half of a molecule of H2, at 0 K and with no zero-point energy, so a negative one binds. 1 fΩ m² is 10⁻¹⁵ Ω m², and one quantum is 77.5 µS.", "structure_found_by": "It's a flat cut through the crystal. It keeps r²SCAN's bulk lattice along its plane, in the shortest repeat. PBEsol relaxed all its atoms, both as cut and from a shaken start with no symmetry. The shaken one ended no lower, to within 4 meV, so r²SCAN then relaxed the other. Longer repeats and other packings weren't searched, so it needn't be the lowest form, and a real film might reconstruct or break up. One H atom in each 2 of those repeats was then set on the upper face at 6 places in turn, and the whole film was shaken and relaxed in PBEsol. Those ended up to 0.51 eV apart, and r²SCAN relaxed the lowest, in any symmetry that it nearly had and that cost it no energy. It did the same for the next that was over 0.02 eV higher, and this is the lower of the two. Other coverages, other orders and starts beneath the face weren't tried. The cover has one atom in every 2 repeats of the bare film, or 7.3 per nm². It's perfectly ordered, so it changes the bands but scatters nothing. Its atoms lie 2.8 Å apart, in rows that are 4.9 Å apart and run at 60° to [10-1] and 30° to [1-21]. r²SCAN's relaxation has 0.1 eV of smearing, and k-points that span 40 Å or more. With those it also tried a start with parallel moments and one with mixed signs. No moment of 0.1 μB stayed that lowers the cell by 3 meV, so the final runs start with no spin.", "tests": "Our sums gave free electrons' exact conductance within 1% in one, two and three dimensions, but they can miscount at a node or a small gap, usually upwards, unless the mesh there is very fine. Several metals' bulk conductances are within about 1% of those that a second code, our DFT code, gave by another method, and CoSi's and CuAl2's within 3%. A finer mesh moved most tested bulks' by at most about 1%. In seven films, of Cu, Ru, Mo, NiAl, MoP, CoSi and NbAs, a cutoff of 600 eV, 5 Å more vacuum, denser k-points or a finer mesh for the bands moved r²SCAN's conductance by at most 1.1%, its excess energy by 0.4% and its work function by 0.03 eV (0.7%). ", "lab_check": "The conductance hasn't been checked against measurements. The work functions missed our check, on 24 clean faces of ten elements, in films of 1.5 nm or more, against Derry, Kern and Worth's recommended values (as arXiv:1902.07811 quotes them). On average r²SCAN's were 0.28 eV (5.9%) off, PBEsol's 0.20 eV (4.2%) and RPBE's 0.41 eV (8.7%), mostly too low, where our mark was 5%. Their changes between faces were 38 to 43% off, against a mark of 35%, though about 89% had the right sign.", "results": {"r²SCAN": {"ballistic_conductance_along": {"[10-1]": {"in_quanta_of_2e2_over_h_per_nm_of_width": 7.86, "per_area_of_the_cross_section_per_fOhm_m2": 0.882, "the_bulk's_per_fOhm_m2": 1.37, "over_the_bulk's": 0.642, "over_the_bare_film's": 0.722, "quanta_with_the_chemical_potential_shifted_by_eV": {"-0.2": 7.16, "-0.1": 8.24, "+0.1": 7.79, "+0.2": 8.28}, "conductivity_over_the_bulk's_if_all_states_had_one_lifetime": 0.422}, "[1-21]": {"in_quanta_of_2e2_over_h_per_nm_of_width": 7.91, "per_area_of_the_cross_section_per_fOhm_m2": 0.888, "the_bulk's_per_fOhm_m2": 1.42, "over_the_bulk's": 0.624, "over_the_bare_film's": 0.697, "quanta_with_the_chemical_potential_shifted_by_eV": {"-0.2": 7.24, "-0.1": 8.08, "+0.1": 7.84, "+0.2": 8.4}, "conductivity_over_the_bulk's_if_all_states_had_one_lifetime": 0.403}}, "density_of_states_at_the_chemical_potential_per_eV_and_atom_of_the_conductor": 0.403, "the_bulk's_density_of_states": 0.375, "mean_of_the_two_faces'_work_functions_eV": 3.82, "adsorption_energy_eV_per_atom": 0.3}, "PBEsol": {"lengths_scaled_by": 1.0072, "ballistic_conductance_along": {"[10-1]": {"in_quanta_of_2e2_over_h_per_nm_of_width": 8.16, "per_area_of_the_cross_section_per_fOhm_m2": 0.908, "the_bulk's_per_fOhm_m2": 1.46, "over_the_bulk's": 0.624, "over_the_bare_film's": 0.702, "quanta_with_the_chemical_potential_shifted_by_eV": {"-0.2": 7.24, "-0.1": 8.12, "+0.1": 7.97, "+0.2": 8.47}, "conductivity_over_the_bulk's_if_all_states_had_one_lifetime": 0.407}, "[1-21]": {"in_quanta_of_2e2_over_h_per_nm_of_width": 8.24, "per_area_of_the_cross_section_per_fOhm_m2": 0.917, "the_bulk's_per_fOhm_m2": 1.5, "over_the_bulk's": 0.612, "over_the_bare_film's": 0.684, "quanta_with_the_chemical_potential_shifted_by_eV": {"-0.2": 7.33, "-0.1": 8.09, "+0.1": 8.05, "+0.2": 8.58}, "conductivity_over_the_bulk's_if_all_states_had_one_lifetime": 0.392}}, "density_of_states_at_the_chemical_potential_per_eV_and_atom_of_the_conductor": 0.462, "the_bulk's_density_of_states": 0.405, "mean_of_the_two_faces'_work_functions_eV": 3.88, "adsorption_energy_eV_per_atom": 0.19}, "RPBE": {"lengths_scaled_by": 1.0187, "ballistic_conductance_along": {"[10-1]": {"in_quanta_of_2e2_over_h_per_nm_of_width": 7.99, "per_area_of_the_cross_section_per_fOhm_m2": 0.879, "the_bulk's_per_fOhm_m2": 1.44, "over_the_bulk's": 0.61, "over_the_bare_film's": 0.69, "quanta_with_the_chemical_potential_shifted_by_eV": {"-0.2": 7.16, "-0.1": 7.85, "+0.1": 7.71, "+0.2": 8.27}, "conductivity_over_the_bulk's_if_all_states_had_one_lifetime": 0.395}, "[1-21]": {"in_quanta_of_2e2_over_h_per_nm_of_width": 7.97, "per_area_of_the_cross_section_per_fOhm_m2": 0.878, "the_bulk's_per_fOhm_m2": 1.48, "over_the_bulk's": 0.592, "over_the_bare_film's": 0.666, "quanta_with_the_chemical_potential_shifted_by_eV": {"-0.2": 7.23, "-0.1": 7.74, "+0.1": 7.78, "+0.2": 8.32}, "conductivity_over_the_bulk's_if_all_states_had_one_lifetime": 0.379}}, "density_of_states_at_the_chemical_potential_per_eV_and_atom_of_the_conductor": 0.468, "the_bulk's_density_of_states": 0.411, "mean_of_the_two_faces'_work_functions_eV": 3.75, "adsorption_energy_eV_per_atom": 0.41}}, "agreement_on_the_conductance_per_area": {"[10-1]": {"range_across_methods_as_percent_of_their_mean": 3, "it_is": "below the bulk's in every method"}, "[1-21]": {"range_across_methods_as_percent_of_their_mean": 4, "it_is": "below the bulk's in every method"}}, "inside_the_film": {"about": "In r²SCAN. The shares of the conductance along [10-1] weigh each state by its projections on the atoms' spheres, which favour d orbitals.", "layers": 3, "spacings_of_the_top_layers_in_the_bulk_and_here_A": [[2.303, 2.255], [2.303, 2.31]], "the_cover": {"atoms_per_nm2": 7.3, "height_over_the_conductor's_highest_atom_A": 0.92, "bonds_within_1.25_times_its_shortest_A": {"Al": [1.9, 1.9, 1.92]}, "percent_of_the_conductance": 3.5}, "percent_of_the_conductance_by_layer_from_the_top": [["Al2", 31.9], ["Al2", 34.5], ["Al2", 30.1]]}, "structure_in_r²SCAN": {"repeat_A": [[4.2303, 2.4424, 0.0], [-1.4101, 2.4424, 0.0]], "currents'_directions": {"[10-1]": [1.0, 0.0, 0.0], "[1-21]": [0.0, -1.0, 0.0]}, "atoms_A": [["Al", 2.837, 1.728, 7.482], ["Al", 1.409, 0.903, 9.716], ["Al", 0.025, 0.104, 12.017], ["Al", 4.225, 4.158, 7.417], ["Al", 2.82, 3.346, 9.804], ["Al", 1.343, 2.494, 12.012], ["H", 2.801, 1.707, 12.941]]}, "notes_on_the_results": {"doubts": ["In r²SCAN the cover is unstable to its molecules at this coverage."]}, "run_times": ["r²SCAN relaxation of a bulk crystal, in VASP, 2 runs (1 atoms): 12 to 28 s each on 16 vCPUs (AMD EPYC).", "r²SCAN bands of a bulk crystal, in VASP (1 atoms): 173 s on 16 vCPUs (AMD EPYC).", "PBEsol relaxation of a bulk crystal, in VASP, 2 runs (1 atoms): 6 to 7 s each on 16 vCPUs (AMD EPYC).", "PBEsol bands of a bulk crystal, in VASP (1 atoms): 65 s on 16 vCPUs (AMD EPYC).", "RPBE relaxation of a bulk crystal, in VASP, 2 runs (1 atoms): 6 to 8 s each on 16 vCPUs (AMD EPYC).", "RPBE bands of a bulk crystal, in VASP (1 atoms): 56 s on 16 vCPUs (AMD EPYC).", "PBEsol relaxation of a film, in VASP, 10 runs (3 to 7 atoms): 11 to 323 s each on 16 vCPUs (AMD EPYC, Intel Xeon).", "r²SCAN relaxation of a film, in VASP, 3 runs (3 to 7 atoms): 45 to 257 s each on 16 vCPUs (AMD EPYC, Intel Xeon).", "r²SCAN single point of a film, in VASP, 7 runs (3 to 7 atoms): 41 to 266 s each on 16 vCPUs (AMD EPYC, Intel Xeon).", "r²SCAN bands of a film, in VASP, 2 runs (3 to 7 atoms): 410 to 1,240 s each on 16 vCPUs (Intel Xeon).", "r²SCAN single point of a bulk crystal, in VASP (1 atoms): 369 s on 16 vCPUs (Intel Xeon).", "PBEsol bands of a film, in VASP, 2 runs (3 to 7 atoms): 186 to 561 s each on 16 vCPUs (AMD EPYC).", "PBEsol single point of a bulk crystal, in VASP (1 atoms): 59 s on 16 vCPUs (AMD EPYC).", "RPBE bands of a film, in VASP, 2 runs (3 to 7 atoms): 134 to 658 s each on 16 vCPUs (AMD EPYC).", "RPBE single point of a bulk crystal, in VASP (1 atoms): 100 s on 16 vCPUs (Intel Xeon).", "r²SCAN relaxation of a molecule, in VASP, 2 runs (2 atoms): 26 to 31 s each on 16 vCPUs (AMD EPYC).", "r²SCAN single point of a molecule, in VASP (2 atoms): 12 s on 16 vCPUs (AMD EPYC).", "PBEsol single point of a film, in VASP (3 atoms): 45 s on 16 vCPUs (AMD EPYC).", "PBEsol relaxation of a molecule, in VASP, 2 runs (2 atoms): 6 to 11 s each on 16 vCPUs (AMD EPYC, Intel Xeon).", "PBEsol single point of a molecule, in VASP (2 atoms): 7 s on 16 vCPUs (AMD EPYC).", "RPBE single point of a film, in VASP (3 atoms): 40 s on 16 vCPUs (AMD EPYC).", "RPBE relaxation of a molecule, in VASP, 2 runs (2 atoms): 6 to 25 s each on 16 vCPUs (AMD EPYC).", "RPBE single point of a molecule, in VASP (2 atoms): 8 s on 16 vCPUs (AMD EPYC)."]}